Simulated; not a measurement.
{"material": "amorphous SiO₂/largely crystalline HfO₂ with an oxide layer of 75% Ga and 25% Eu", "family": "dipole layers between amorphous silica and largely crystalline hafnia", "design": {"dopant": "Eu", "codopant": "Ga", "share": 75}, "added_cations_1e14_per_cm2": {"Eu": 1.81, "Ga": 5.44}, "method": "Learned potentials made this structure. NEP89 quenched the two films, and PET-MAD relaxed them, and then, with every mass set to 25 u, melted the middle of the stack at 5000 K, held it at 3200 K for 4.5 ps, cooled it to 1400 K in 9 ps and then to 100 K, and relaxed it. r²SCAN in VASP at 420 eV (PAW, Γ point, dipole correction) then relaxed it for up to 12 steps, towards 0.12 eV/Å. Atoms tagged 0 stayed where the potentials put them, and those tagged 2 moved as one body. A threshold shift is the vacuum step of a blank, which is the same stack with a layer of HfO₂, less this stack's. The learned potential is poor for open 4f shells, so it melted Y in place of Eu, and only the DFT relaxation tells the two apart. There Eu is trivalent, with its 4f electrons held in the core, so their levels are left out of the gap. Our DFT code has no PAW file of Eu, Gd or Yb with 4f in the core, so VASP calculated these cells. The undoped ones are our DFT code's.", "check_against_measurements": "This method missed its check: for six elements, differences between mean shifts were 0.32 V off, where 0.25 was allowed and predicting no change gives 0.44. That supports a large change's direction, and not its size. The other quantities are unchecked. No measured shift was compared for Eu. No measured shift was compared for Ga.", "limits": "There is no silicon channel, gate metal or fixed charge, and the layer was put at the interface by hand. The potentials have no explicit long-range electrostatics. PET-MAD's energies favour large dipoles more than r²SCAN's do, so it probably exaggerates differences between layers. The slab's free faces can set its gap. The melt's height is fixed by an assumed volume for each oxide, which the added thickness mostly repeats.", "note": "This is one small glass. Its step scatters from glass to glass by 0.6 to 1.2 V, depending on the layer, so only the mean of many is a prediction. A state's shares are of its weight inside VASP's PAW spheres, and another division would give other shares.", "zero_of_the_shifts": "The blank only adds HfO₂ to HfO₂, which should shift nothing, yet its vacuum step lies 0.26 ± 0.05 V from that of the stack with no layer, for an unknown cause. So the zero of these shifts is unsure by about that much, and those from the blank were mostly more negative than the measured ones. This layer's mean shift is negative from the blank and positive from the stack with no layer, so the calculation doesn't show which way it moves a threshold.", "threshold_shift_of_all_cells_V": {"mean": -0.096, "standard_error": 0.076, "cells": 128, "mean_from_the_stack_with_no_layer": 0.169}, "r2SCAN": {"vacuum_step_hafnia_less_silica_eV": -1.09, "slab_gap_eV": 3.762, "highest_filled_state_shares": {"O": 0.91, "Si": 0.0, "Hf": 0.09, "Ga": 0.0, "Eu": 0.0}, "lowest_empty_state_shares": {"O": 0.38, "Si": 0.02, "Hf": 0.29, "Ga": 0.28, "Eu": 0.03}, "threshold_shift_V": -0.081, "largest_force_left_eV_per_angstrom": 0.084, "dopants": {"Eu": {"effective_coordination_number": 5.75, "oxygen_bond_angstrom": 2.305, "share_of_its_oxygens_on_Si": 0.33, "share_of_its_oxygens_on_Hf": 0.58}, "Ga": {"effective_coordination_number": 3.9, "oxygen_bond_angstrom": 1.856, "share_of_its_oxygens_on_Si": 0.38, "share_of_its_oxygens_on_Hf": 0.44}}, "Si_O_Si_bridges": 44, "oxygens_on_one_Si": 8, "O_O_bonds": 0}, "structure_from_the_learned_potentials": {"cell_angstrom": [10.5, 10.5, 29.0], "elements": "O O O O O Si Si O O O O O O O Si O O Si O O O Si Si Si Si O O Si O O O Si O Si O O O O O O O Si O O O Si O Si O O Si Si O O Si O Si O O Si Si O O O Si O Si O O Si O Si Hf Hf Hf Hf Hf O O O O Hf O O Hf O Hf Hf Hf O O O O Hf O Hf O O O O O O O O O O O O O O O Hf Hf O Hf O Hf O O O Hf O Hf O O O O Hf O Hf O Hf Hf Hf O O O O O O O O O Hf O Ga O O Ga O O O O Ga O O O O Ga Eu Eu O Ga Ga", "tags": "11101111001111100001111010001011000001101101100001000001001011000110000121212121212221212211122211122221221121121221221211112211111121221221221111111111111111111111", "positions_angstrom": [[4.238, 8.871, 12.123], [2.58, 7.575, 10.574], [2.208, 4.732, 10.164], [6.349, 4.383, 5.883], [6.948, 8.935, 9.445], [3.668, 7.366, 11.77], [1.77, 3.949, 11.519], [4.899, 6.414, 11.44], [3.03, 7.819, 6.236], [0.044, 4.913, 8.614], [10.489, 0.479, 9.757], [8.088, 3.051, 12.727], [7.75, 9.903, 11.832], [6.981, 4.882, 11.438], [3.11, 10.046, 12.06], [4.617, 9.996, 6.404], [5.6, 1.878, 5.89], [1.66, 4.864, 8.67], [2.139, 3.711, 7.638], [2.961, 6.91, 13.164], [7.454, 7.377, 11.501], [6.926, 3.301, 11.632], [2.471, 8.848, 9.54], [7.954, 4.515, 6.148], [6.426, 6.263, 10.924], [3.749, 8.804, 8.585], [10.024, 2.492, 7.569], [2.183, 3.877, 6.017], [6.717, 2.717, 10.1], [4.959, 3.397, 7.963], [2.016, 9.66, 13.2], [8.366, 2.616, 14.271], [3.728, 3.622, 5.587], [8.817, 10.15, 6.284], [9.662, 0.844, 5.552], [1.021, 2.878, 5.422], [1.15, 9.013, 8.582], [5.61, 2.766, 12.414], [6.404, 6.375, 9.315], [2.187, 6.271, 8.075], [0.926, 4.88, 12.518], [4.176, 2.396, 11.825], [5.723, 0.973, 8.362], [9.427, 8.589, 10.133], [2.556, 10.143, 10.552], [6.803, 7.678, 8.435], [1.872, 5.429, 5.608], [10.202, 9.527, 9.066], [5.679, 7.827, 7.266], [3.762, 0.962, 12.567], [5.149, 3.364, 6.335], [10.038, 2.383, 5.941], [9.385, 9.998, 7.785], [8.171, 4.303, 7.763], [5.798, 0.552, 6.78], [4.208, 2.18, 10.222], [9.48, 3.697, 8.511], [8.848, 3.365, 5.402], [9.851, 1.119, 12.137], [4.233, 8.568, 7.07], [7.915, 8.753, 10.755], [9.355, 2.931, 9.965], [7.244, 10.468, 6.4], [8.555, 5.945, 5.631], [9.135, 7.288, 6.35], [1.153, 2.545, 11.035], [5.432, 2.354, 9.15], [8.223, 7.359, 7.709], [0.26, 7.228, 6.528], [1.817, 6.752, 6.564], [8.934, 8.699, 5.549], [10.257, 1.741, 10.728], [0.894, 1.393, 23.162], [5.097, 4.671, 19.411], [3.488, 3.143, 22.077], [2.389, 10.055, 17.704], [8.737, 6.643, 22.054], [3.691, 3.148, 19.972], [2.372, 4.892, 21.782], [3.897, 4.709, 17.792], [7.617, 4.894, 21.77], [2.321, 3.356, 18.302], [4.859, 3.147, 23.551], [7.301, 10.137, 23.587], [6.153, 1.391, 23.174], [8.957, 10.326, 19.99], [3.489, 6.645, 22.075], [8.029, 6.681, 18.041], [8.735, 10.143, 22.053], [2.046, 3.141, 23.598], [5.993, 2.825, 18.877], [9.049, 8.484, 17.463], [0.848, 2.705, 17.178], [6.154, 4.893, 23.171], [10.104, 3.143, 23.529], [0.898, 4.89, 23.164], [1.0, 10.193, 16.108], [3.391, 1.422, 17.89], [0.984, 3.081, 19.74], [4.898, 1.399, 21.592], [4.899, 8.393, 21.59], [7.302, 6.643, 23.585], [2.044, 6.643, 23.591], [3.631, 10.08, 19.886], [7.618, 8.392, 21.766], [10.146, 1.396, 21.572], [6.426, 10.138, 16.853], [8.946, 3.246, 19.793], [10.146, 8.397, 21.574], [1.551, 5.368, 18.521], [5.042, 1.836, 15.204], [6.155, 8.39, 23.169], [0.006, 8.532, 16.105], [7.302, 3.144, 23.587], [0.898, 8.394, 23.162], [4.094, 6.663, 19.601], [3.487, 10.146, 22.074], [4.858, 10.146, 23.546], [6.713, 5.258, 18.53], [2.043, 10.144, 23.595], [5.472, 8.399, 16.029], [9.036, 6.456, 19.874], [4.748, 1.374, 19.45], [6.161, 10.443, 19.487], [10.105, 6.644, 23.528], [4.858, 6.645, 23.55], [1.042, 0.178, 18.881], [5.102, 8.612, 19.58], [9.975, 2.592, 14.53], [3.021, 6.628, 17.67], [6.908, 8.117, 18.979], [10.257, 4.869, 19.45], [8.735, 3.144, 22.054], [10.143, 1.45, 19.42], [2.37, 1.395, 21.779], [10.146, 4.891, 21.576], [6.259, 9.409, 14.4], [2.373, 8.397, 21.781], [4.896, 4.898, 21.591], [9.438, 9.239, 14.48], [10.102, 10.149, 23.528], [7.617, 1.392, 21.776], [1.579, 8.068, 17.505], [7.857, 9.976, 18.389], [9.26, 5.074, 17.665], [6.36, 0.676, 15.342], [1.066, 7.399, 14.797], [1.771, 4.779, 15.407], [3.537, 1.032, 14.776], [3.163, 3.553, 12.273], [8.722, 1.258, 17.877], [3.594, 9.772, 15.423], [3.783, 7.154, 15.756], [0.987, 3.164, 15.433], [7.916, 0.99, 14.365], [4.164, 8.566, 17.789], [6.82, 7.113, 16.408], [1.974, 1.842, 14.549], [1.606, 5.78, 13.935], [0.284, 0.528, 13.912], [7.809, 3.334, 17.676], [7.613, 3.272, 15.507], [7.895, 9.693, 13.598], [2.722, 8.301, 14.548]]}, "structure_after_r2SCAN": {"cell_angstrom": [10.5, 10.5, 29.0], "elements": "O O O O O Si Si O O O O O O O Si O O Si O O O Si Si Si Si O O Si O O O Si O Si O O O O O O O Si O O O Si O Si O O Si Si O O Si O Si O O Si Si O O O Si O Si O O Si O Si Hf Hf Hf Hf Hf O O O O Hf O O Hf O Hf Hf Hf O O O O Hf O Hf O O O O O O O O O O O O O O O Hf Hf O Hf O Hf O O O Hf O Hf O O O O Hf O Hf O Hf Hf Hf O O O O O O O O O Hf O Ga O O Ga O O O O Ga O O O O Ga Eu Eu O Ga Ga", "tags": "11101111001111100001111010001011000001101101100001000001001011000110000121212121212221212211122211122221221121121221221211112211111121221221221111111111111111111111", "positions_angstrom": [[4.127, 8.91, 12.173], [2.524, 7.603, 10.579], [2.175, 4.72, 10.172], [6.349, 4.383, 5.883], [6.942, 8.94, 9.436], [3.577, 7.404, 11.808], [1.711, 3.963, 11.537], [4.833, 6.496, 11.46], [3.03, 7.819, 6.236], [0.044, 4.913, 8.614], [10.504, 0.496, 9.726], [8.014, 3.093, 12.672], [7.635, 9.897, 11.843], [6.807, 4.885, 11.442], [2.997, 10.076, 12.059], [4.617, 9.996, 6.404], [5.6, 1.878, 5.89], [1.66, 4.864, 8.67], [2.139, 3.711, 7.638], [2.829, 6.945, 13.181], [7.425, 7.373, 11.492], [6.834, 3.306, 11.61], [2.466, 8.865, 9.534], [7.954, 4.515, 6.148], [6.347, 6.297, 10.931], [3.749, 8.804, 8.585], [10.024, 2.492, 7.569], [2.183, 3.877, 6.017], [6.674, 2.721, 10.084], [4.959, 3.397, 7.963], [1.844, 9.68, 13.134], [8.198, 2.665, 14.223], [3.728, 3.622, 5.587], [8.817, 10.15, 6.284], [9.662, 0.844, 5.552], [1.021, 2.878, 5.422], [1.15, 9.013, 8.582], [5.55, 2.708, 12.4], [6.359, 6.396, 9.32], [2.187, 6.271, 8.075], [0.846, 4.901, 12.509], [4.097, 2.4, 11.821], [5.723, 0.973, 8.362], [9.411, 8.628, 10.161], [2.54, 10.174, 10.52], [6.803, 7.678, 8.435], [1.872, 5.429, 5.608], [10.202, 9.527, 9.066], [5.679, 7.827, 7.266], [3.618, 0.999, 12.575], [5.149, 3.364, 6.335], [10.038, 2.383, 5.941], [9.385, 9.998, 7.785], [8.171, 4.303, 7.763], [5.798, 0.552, 6.78], [4.158, 2.187, 10.214], [9.48, 3.697, 8.511], [8.848, 3.365, 5.402], [9.689, 1.126, 12.056], [4.233, 8.568, 7.07], [7.887, 8.764, 10.765], [9.323, 2.942, 9.948], [7.244, 10.468, 6.4], [8.555, 5.945, 5.631], [9.135, 7.288, 6.35], [1.096, 2.545, 11.075], [5.391, 2.347, 9.148], [8.223, 7.359, 7.709], [0.26, 7.228, 6.528], [1.817, 6.752, 6.564], [8.934, 8.699, 5.549], [10.212, 1.748, 10.698], [0.566, 1.624, 23.123], [4.772, 4.876, 19.401], [3.161, 3.374, 22.038], [2.074, 10.249, 17.756], [8.409, 6.874, 22.015], [3.347, 3.358, 19.939], [2.045, 5.123, 21.742], [3.588, 4.914, 17.794], [7.29, 5.125, 21.73], [1.986, 3.579, 18.28], [4.532, 3.378, 23.511], [6.974, 10.368, 23.548], [5.826, 1.622, 23.134], [8.635, 10.551, 19.964], [3.162, 6.876, 22.035], [7.709, 6.907, 18.057], [8.407, 10.374, 22.014], [1.718, 3.372, 23.559], [5.637, 3.052, 18.85], [8.764, 8.673, 17.458], [0.553, 2.822, 17.177], [5.826, 5.124, 23.131], [9.776, 3.374, 23.49], [0.571, 5.121, 23.125], [0.723, 10.275, 16.145], [3.082, 1.6, 17.857], [0.652, 3.308, 19.704], [4.571, 1.63, 21.553], [4.572, 8.624, 21.551], [6.975, 6.874, 23.546], [1.717, 6.874, 23.552], [3.313, 10.303, 19.86], [7.291, 8.623, 21.727], [9.818, 1.627, 21.533], [6.168, 10.299, 16.819], [8.632, 3.47, 19.756], [9.819, 8.628, 21.535], [1.231, 5.56, 18.495], [4.84, 1.968, 15.161], [5.828, 8.621, 23.13], [-0.224, 8.591, 16.16], [6.974, 3.375, 23.548], [0.57, 8.625, 23.122], [3.772, 6.884, 19.593], [3.16, 10.377, 22.034], [4.53, 10.377, 23.506], [6.387, 5.501, 18.565], [1.716, 10.375, 23.555], [5.19, 8.576, 16.04], [8.719, 6.673, 19.863], [4.417, 1.592, 19.419], [5.834, 10.672, 19.416], [9.777, 6.875, 23.489], [4.53, 6.876, 23.511], [0.728, 0.394, 18.906], [4.801, 8.853, 19.558], [9.79, 2.653, 14.497], [2.742, 6.818, 17.706], [6.601, 8.348, 18.973], [9.932, 5.087, 19.431], [8.408, 3.375, 22.015], [9.819, 1.668, 19.391], [2.043, 1.626, 21.74], [9.819, 5.122, 21.537], [6.012, 9.508, 14.388], [2.046, 8.628, 21.742], [4.569, 5.129, 21.552], [9.201, 9.205, 14.519], [9.774, 10.38, 23.488], [7.29, 1.623, 21.736], [1.3, 8.232, 17.57], [7.563, 10.173, 18.363], [8.95, 5.326, 17.642], [6.169, 0.808, 15.277], [0.864, 7.474, 14.815], [1.557, 4.841, 15.426], [3.343, 1.131, 14.76], [3.114, 3.577, 12.281], [8.416, 1.452, 17.856], [3.37, 9.869, 15.373], [3.53, 7.284, 15.811], [0.781, 3.215, 15.42], [7.761, 1.034, 14.32], [3.879, 8.788, 17.781], [6.521, 7.28, 16.414], [1.762, 1.898, 14.536], [1.443, 5.848, 13.948], [0.061, 0.527, 13.893], [7.47, 3.552, 17.612], [7.38, 3.339, 15.403], [7.675, 9.685, 13.621], [2.51, 8.374, 14.537]]}, "run_times": ["melt and quench of 2 cells with the learned potential PET-MAD, 64 runs (164 atoms): 3,142 to 5,667 s each on 4 vCPUs (AMD EPYC).", "r²SCAN relaxation in VASP, 128 runs (164 atoms): 1,102 to 7,473 s each on 16 vCPUs (AMD EPYC, Intel Xeon).", "HSE06 single point in VASP, 4 runs (164 atoms): 1,458 to 1,995 s each on 16 vCPUs (AMD EPYC, Intel Xeon)."]}